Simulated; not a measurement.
{"formula": "AgGa2AsSe2", "space_group": "I-4m2", "property": "point defect", "of": {"defect": "Se vacancy"}, "method": {"name": "DD-RSH-CAM supercell at one k-point, with the atoms held where r²SCAN+rVV10 left them after a search in PBEsol, and corrected for its size", "program": "VASP 6.6.1, with our DFT code for the band gap and the permittivities, and pydefect 0.10.1 for the correction", "known_error": "Seven anion vacancies' levels were 0.2 eV from measured ones on average."}, "notes": ["Those differ slightly, which adds to the error of any difference between the runs, and can by itself fail a check.", "Only the nearest neighbours are listed, so longer bonds may be left out.", "The remaining notes are on the crystal's structure and ground state.", "r²SCAN+rVV10 puts Cu's and Ag's filled d levels too high, so such a compound's gap is typically 0.6 to 1.1 eV too narrow, and can close."], "caution": "Some of these results are doubtful; see the notes after them.", "structure": {"cell": {"a": 3.963, "c": 18.236}, "sites": [["Ag", "2a", 0, 0, 0], ["Ga", "4e", 0, 0, 0.3273], ["As", "2c", 0, 0.5, 0.25], ["Se", "4f", 0, 0.5, 0.5946]], "relaxed_in": "r²SCAN+rVV10", "starting_structure": "a calculated one, made by putting other elements into a structure from the Materials Project or the Crystallography Open Database and relaxing it with the learned potential PET-OMat"}, "values": {"host_band_gap_eV": 1.18, "stable_charges": [2, 0, -1], "transition_levels": [{"charges": "+2/0", "above_valence_band_eV": 0.19, "below_conduction_band_eV": 1.0}, {"charges": "0/-1", "above_valence_band_eV": 0.96, "below_conduction_band_eV": 0.22}]}, "ground_state": {"method": "r²SCAN+rVV10", "program": "our DFT code", "energy_above_hull_meV_per_atom": 24, "magnetic_order": "none"}, "notes_on_the_results": {"notes": ["Charges from +2 to −2 were calculated, in a supercell of 54 atoms whose images lie 11.9 Å apart. There, at one mean-value k-point, away from Γ, VASP relaxed 19 defect structures with PBEsol, and then, with r²SCAN+rVV10, the best at each charge that the defect held. A relaxation stops, often at its first step in the second functional, once it is predicted to gain under 4 meV more in the first or 8 meV in the second, and that gain is counted. One that runs out of steps may have up to 50 meV left. The size correction (after Kumagai and Oba) uses a static permittivity of 9.8 to 11.4 by axis, from our DFT code's perturbation theory with r²SCAN. That functional gives this crystal a direct gap of only 0.40 eV, so the permittivity is a rough one, from a coarse k-mesh that avoids the points of high symmetry.", "VASP then ran DD-RSH-CAM on five of the defect's structures and on the perfect cell, with the atoms held. Those are the states that were stable in r²SCAN or might become so, and the hybrid hasn't tested any other charge. The valence-band top is the perfect cell's highest level, moved by r²SCAN's step from its k-point to the true top, and the gap of 1.2 eV is DD-RSH-CAM's by our DFT code. DD-RSH-CAM's share of exact exchange falls from 100% at short range to 11% at long range, which is the inverse of the crystal's electronic permittivity, and is half way between at 0.4 Å.", "As the Fermi level rises through the gap, the defect's charge goes from +2 to 0, then −1. (+2/0) lies 0.19 eV above the valence-band top and 1.00 eV below the conduction-band bottom. It takes more than one electron at once (negative U), and there the charge +1 lies 0.39 eV higher. (0/−1) lies 0.96 eV above the valence-band top and 0.22 eV below the conduction-band bottom.", "Counting from the valence-band top, the study from r²SCAN+rVV10's energies, in HSE06's gap of 0.9 eV, has (0/−1) at 0.63 eV. That puts (0/−1) 0.28 eV below HSE06's conduction-band bottom.", "At a charge of +2, one Ag atom nearby moves 1.0 Å away from the site, and then has 3 Se at 2.52 to 2.57 Å and 1 Ag at 3.01 Å. At a charge of 0, one Ag atom nearby moves 2.0 Å towards the site, and then has 1 Se at 2.60 Å, 1 Ag at 2.64 Å and 2 Ga at 2.66 to 2.69 Å, while one other Ag atom moves 1.7 Å towards the site. At a charge of −1, with one unpaired electron and 42% of the atoms' spin on two Ga, one Ag atom nearby moves 1.7 Å towards the site, and then has 1 Se at 2.59 Å, 1 Ag at 2.62 Å and 2 Ga at 2.65 to 2.70 Å, while one other Ag atom moves 1.7 Å towards the site.", "That near the valence-band top, and at so high a charge, (+2/0) may not lie in the gap at all, given the error of the correction for the cell's size."]}, "run_times": {"this_property": ["Our DFT code, r²SCAN DFPT permittivity and Born charges with their ground state (6 atoms, 256 k-points, further k-points of its own for the field's response): 28 s on 16 vCPUs (AMD EPYC).", "Our DFT code, RPA@r²SCAN dielectric matrix at one q-point with its ground state (6 atoms, 9 k-points, 1,286 empty bands, 150 eV screening cutoff): 26 s on 16 vCPUs (AMD EPYC).", "Our DFT code, DD-RSH-CAM single point (6 atoms, 147 k-points): 61 s on 16 vCPUs (AMD EPYC).", "Our DFT code, r²SCAN single point, 2 runs (6 atoms): 11 s (256 k-points) and 16 s (64 k-points) on 4 vCPUs.", "Our DFT code, r²SCAN single point with band energies, 4 runs (6 atoms): from 9 s (243 k-points, bands at 3 k-points) to 15 s (243 k-points, bands at 87 k-points) on 4 vCPUs, summing to 43 s.", "Our DFT code, HSE06 single point, 2 runs (6 atoms, 147 k-points): 32 to 40 s each on 16 vCPUs (AMD EPYC).", "Our DFT code, r²SCAN DFPT permittivity and Born charges with their ground state (6 atoms, 64 k-points): 4.3 min on 4 vCPUs (AMD EPYC).", "Our DFT code, r²SCAN DFPT Γ-point phonons with their ground state (6 atoms, 64 k-points): 12 min on 4 vCPUs (AMD EPYC).", "pydefect, finite-size charge corrections, 22 runs: 1 to 5 s each on 4 vCPUs (AMD EPYC), summing to 78 s.", "Its runs, timed or not, include those on the perfect crystal, and the semilocal search for the defect's structures."]}}